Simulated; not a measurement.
{"formula": "CaTiO3", "space_group": "R-3", "property": "refractive index and optical absorption", "method": {"name": "r²SCAN by independent particles, moved to HSE06's gap, without excitons, local fields, phonons or spin–orbit coupling", "program": "dft", "known_error": "In our tests on 54 crystals with direct gaps over 1.2 eV, it missed the refractive index measured below the gap by 3% on average, while Abbe numbers were about a quarter too high, and absorption near the edge was often only half the measured."}, "notes": ["The onsets share the error of HSE06's gap. In our tests on 35 oxides of early transition metals to which it gave over 4 eV, HSE06's gap was always wider than the measured one, mostly an edge of absorption, by 1.0 eV on average.", "Coordinates of k are in the reciprocal axes of the conventional cell.", "The remaining notes are on the crystal's structure and ground state.", "In a wide-gap oxide of Ti, V, Nb, Ta, Mo or W, the gap in r²SCAN is typically 0 to 15% below the measured edge of absorption, by our tests."], "values": {"refractive_index_at_long_wavelengths": 2.03, "electronic_permittivity": 4.13, "refractive_index_at_589_nm": 2.08, "refractive_index_at_589_nm_by_polarisation": {"across c": 2.12, "along c": 1.99}, "birefringence_at_long_wavelengths": 0.121, "birefringence_at_589_nm": 0.135, "abbe_number": 31, "onset_of_direct_absorption_at_1_per_μm_eV": 5.46, "onset_above_band_gap_eV": 0.03, "onset_of_direct_absorption_at_10_per_μm_eV": 5.61, "direct_absorption_at_589_nm_per_μm": 0, "efficiency_of_an_ideal_solar_cell_0.5_μm_thick_by_direct_absorption_percent": 0.0}, "measured": ["Measured on CaTiO3 (Pnma): electronic permittivity 6 (300 K).", "Measured on CaTiO3 (Pnma): electronic permittivity 6 (square of refractive index).", "Measured on CaTiO3 (Pnma): electronic permittivity 6 (from n squared).", "Measured on CaTiO3 (perovskite, orthorhombic, Pnma): refractive index 2.3 (single crystal, at 589 nm, mean of the principal indices).", "Measured on CaTiO3 (perovskite, Pnma): refractive index 2.38 (at 589 nm, mean index).", "Measured on CaTiO3 (perovskite, Pnma): refractive index 2.38 (at 589 nm, single value).", "Measured on CaTiO3 (perovskite, Pnma): refractive index 2.34 (at 589 nm).", "Measured on CaTiO3 (perovskite, Pnma): refractive index 2.34 (mean index).", "Measured on CaTiO3 (Pnma): refractive index 2.35 (average over directions).", "Measured on CaTiO3 (Pnma): refractive index 2.403 (single crystal, at 589 nm).", "Measured on CaTiO3 (perovskite, orthorhombic, Pnma): size of the birefringence 0.002 (single crystal, at 589 nm).", "Measured on CaTiO3 (perovskite, Pnma): size of the birefringence 0.017 (at 589 nm)."], "structure": {"cell": {"a": 5.285, "c": 15.009}, "sites": [["Ca", "6c", 0, 0, 0.1369], ["Ti", "6c", 0, 0, 0.3504], ["O", "18f", 0.0099, 0.3986, 0.9252]], "relaxed_in": "r²SCAN", "starting_structure": "a calculated one from the Materials Project"}, "ground_state": {"method": "r²SCAN", "program": "dft", "energy_above_hull_meV_per_atom": 49, "magnetic_order": "none"}, "notes_on_the_results": {"notes": ["Every transition is moved up by 1.28 eV, which makes the least direct gap 5.44 eV, as in HSE06. That is also its band gap, to within 0.02 eV.", "The transition across r²SCAN's least direct gap, at the zone-boundary point k = (0, 0.5, 1), is forbidden or nearly so: its Kane energy 2|p|²/m is under 0.01 eV. The first transition at that point whose mean Kane energy is 1 eV or more lies 0.22 eV higher.", "Some polarisation reaches 1 per μm at 5.45 eV, and at 5.60 eV all of them do, a spread of 0.15 eV. By axis, it is first reached at 5.45 eV across c and 5.60 eV along c.", "Up to 12 eV, the mean ε₂, smoothed by 0.1 eV, has peaks of 5.7 at 6.4 eV and 8.7 at 8.4 eV.", "The remaining notes are on the crystal's structure and ground state.", "The crystal lies 49 meV per atom above another structure of this formula, a measured one (COD 1567488) in space group Pnma."]}, "run_times": {"this_property": ["HSE06 single point with band energies (10 atoms, 50 k-points, bands at 3 k-points): 12 s on 16 vCPUs (AMD EPYC).", "r²SCAN single point with independent-particle optics (10 atoms, 162 k-points, 81-point k-mesh for the optics, 88 bands, k·p interpolation between the k-points): 32 s on 4 vCPUs (AMD EPYC).", "r²SCAN single point with independent-particle optics (10 atoms, 162 k-points, 1 k-point for the optics, 37 empty bands): 9 s on 4 vCPUs (AMD EPYC).", "Together these used 5.9 vCPU-minutes."]}}